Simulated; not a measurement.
{"material": "amorphous Nb₀.₇Mg₀.₃O₂.₀₅ on 4H-SiC", "family": "amorphous insulators on GaN and silicon carbide", "design": {"channel": "4H-SiC", "host": "Nb", "guest": "Mg", "share": 0.3, "nitrogen": 0}, "what": "one periodic stack of amorphous Nb₀.₇Mg₀.₃O₂.₀₅ and 4H-SiC(0001), with two interfaces", "formula": "Mg9Nb22C120H24O76Si120", "method": "Quenched from the melt with the learned potential PET-MAD, and partly relaxed in r²SCAN with the channel's inner planes held. The barriers use this stack's line-up, HSE06 edges for the channel, and dielectric-dependent PBE0 edges for the vibrating glass. The channel is two mirrored halves, whose backs are capped with hydrogen and face each other across a gap.", "check_against_measurements": {"summary": "Barriers for holes were compared with 18 photoemission values from three groups, mostly of simple oxides on GaN. A change of insulator within one group's values was 0.63 eV off, against 1.03 eV for predicting no change, but among the metal oxides alone it was hardly better than predicting no change. Barriers for electrons failed the same check (1.6 eV off, no better than no change), and oxynitrides, the interface's own dipole and the other properties are unchecked.", "properties": {"barrier for holes": {"bar": "missed, with an error in a change of 0.63 eV, where 0.5 was allowed and predicting no change gives 1.03", "least_change_taken_as_resolved": "0.65 eV"}}, "failed": {"barrier for electrons": "an error in a change of 1.63 eV, against a bar of 0.50 and 1.60 for predicting no change"}}, "known_limit": "Against 12 measured cases on GaN and SiC, ten of this method's conduction edges were within about 0.8 eV, as often high as low. MgO's was about 3 eV too low, and that of an oxide of Al and Ti 1.5 eV too high. So a change in the barrier for electrons between insulators was no better than predicting none.", "caveats": ["By our own rule, a cell is partly crystallised if its cations' strongest Bragg peak is over half a perfect crystal's. Glassy ones have 0.15 to 0.4 of it, and some lie between.", "The hybrid's gaps of these glasses can miss those of real films by about 2 eV either way. Silica's is 9.9 eV against a measured 8.9 (Afanas'ev and Stesmans, 2000), and MgO's barriers on GaN are 2.3 eV for holes and 0.1 for electrons, against a measured 1.2 and 2.8 (Supardan and colleagues, 2019)."], "quench_ps": 14.1, "partly_crystallised": false, "strongest_bragg_peak_of_the_cations": 0.238, "barriers_ev": {"electrons": -0.014, "holes": 2.422}, "r2scan_gap_at_one_k_point_ev": 1.977, "largest_force_left_ev_angstrom": 1.295, "structure_from_learned_potential": {"lattice_angstrom": [[9.228, 5.328, 0.0], [-9.228, 5.328, 0.0], [0.0, 0.0, 46.935]], "sites_fractional": [["Si", 0.9992, 0.5028, 0.5838], ["Si", 0.1646, 0.8308, 0.5825], ["Si", 0.9987, 0.0029, 0.582], ["Si", 0.1665, 0.3378, 0.5838], ["Si", 0.3332, 0.6669, 0.5842], ["Si", 0.3283, 0.1616, 0.5844], ["Si", 0.4962, 0.501, 0.584], ["Si", 0.669, 0.8372, 0.5859], ["Si", 0.5003, 0.0035, 0.5858], ["Si", 0.6653, 0.3347, 0.5835], ["Si", 0.8324, 0.6698, 0.5844], ["Si", 0.8321, 0.172, 0.5853], ["C", 0.1668, 0.6659, 0.57], ["C", 0.3328, 0.9989, 0.5705], ["C", 0.1671, 0.1702, 0.5705], ["C", 0.3326, 0.5018, 0.57], ["C", 0.5009, 0.8358, 0.572], ["C", 0.4961, 0.3325, 0.5714], ["C", 0.6646, 0.6684, 0.5711], ["C", 0.8309, 0.0039, 0.5707], ["C", 0.6655, 0.1682, 0.5708], ["C", 0.8323, 0.5024, 0.5706], ["C", 0.9991, 0.8344, 0.5699], ["C", 0.9986, 0.3352, 0.5708], ["Si", 0.1668, 0.6663, 0.5301], ["Si", 0.3337, 0.9999, 0.5304], ["Si", 0.1671, 0.1676, 0.5303], ["Si", 0.3333, 0.5005, 0.5302], ["Si", 0.5004, 0.8339, 0.5311], ["Si", 0.499, 0.333, 0.5307], ["Si", 0.6661, 0.6672, 0.5307], ["Si", 0.8321, 0.0007, 0.5305], ["Si", 0.6664, 0.1665, 0.5306], ["Si", 0.8332, 0.5005, 0.5304], ["Si", 0.9996, 0.8331, 0.53], ["Si", 0.9994, 0.3334, 0.5305], ["C", 0.1667, 0.5, 0.5169], ["C", 0.3333, 0.8333, 0.5169], ["C", 0.1667, 1.0, 0.5169], ["C", 0.3333, 0.3333, 0.5169], ["C", 0.5, 0.6667, 0.5169], ["C", 0.5, 0.1667, 0.5169], ["C", 0.6667, 0.5, 0.5169], ["C", 0.8333, 0.8333, 0.5169], ["C", 0.6667, 1.0, 0.5169], ["C", 0.8333, 0.3333, 0.5169], ["C", 0.0, 0.6667, 0.5169], ["C", 0.0, 0.1667, 0.5169], ["Si", 0.1667, 0.5, 0.4766], ["Si", 0.3333, 0.8333, 0.4766], ["Si", 0.1667, 1.0, 0.4766], ["Si", 0.3333, 0.3333, 0.4766], ["Si", 0.5, 0.6667, 0.4766], ["Si", 0.5, 0.1667, 0.4766], ["Si", 0.6667, 0.5, 0.4766], ["Si", 0.8333, 0.8333, 0.4766], ["Si", 0.6667, 1.0, 0.4766], ["Si", 0.8333, 0.3333, 0.4766], ["Si", 0.0, 0.6667, 0.4766], ["Si", 0.0, 0.1667, 0.4766], ["C", 0.1667, 0.6667, 0.4631], ["C", 0.3333, 0.0, 0.4631], ["C", 0.1667, 0.1667, 0.4631], ["C", 0.3333, 0.5, 0.4631], ["C", 0.5, 0.8333, 0.4631], ["C", 0.5, 0.3333, 0.4631], ["C", 0.6667, 0.6667, 0.4631], ["C", 0.8333, 0.0, 0.4631], ["C", 0.6667, 0.1667, 0.4631], ["C", 0.8333, 0.5, 0.4631], ["C", 0.0, 0.8333, 0.4631], ["C", 0.0, 0.3333, 0.4631], ["Si", 0.1667, 0.6667, 0.4229], ["Si", 0.3333, 0.0, 0.4229], ["Si", 0.1667, 0.1667, 0.4229], ["Si", 0.3333, 0.5, 0.4229], ["Si", 0.5, 0.8333, 0.4229], ["Si", 0.5, 0.3333, 0.4229], ["Si", 0.6667, 0.6667, 0.4229], ["Si", 0.8333, 0.0, 0.4229], ["Si", 0.6667, 0.1667, 0.4229], ["Si", 0.8333, 0.5, 0.4229], ["Si", 0.0, 0.8333, 0.4229], ["Si", 0.0, 0.3333, 0.4229], ["C", 1.0, 0.5, 0.4096], ["C", 0.1667, 0.8333, 0.4096], ["C", 0.0, 0.0, 0.4096], ["C", 0.1667, 0.3333, 0.4096], ["C", 0.3333, 0.6667, 0.4096], ["C", 0.3333, 0.1667, 0.4096], ["C", 0.5, 0.5, 0.4096], ["C", 0.6667, 0.8333, 0.4096], ["C", 0.5, 1.0, 0.4096], ["C", 0.6667, 0.3333, 0.4096], ["C", 0.8333, 0.6667, 0.4096], ["C", 0.8333, 0.1667, 0.4096], ["Si", 1.0, 0.5, 0.3693], ["Si", 0.1667, 0.8333, 0.3693], ["Si", 0.0, 0.0, 0.3693], ["Si", 0.1667, 0.3333, 0.3693], ["Si", 0.3333, 0.6667, 0.3693], ["Si", 0.3333, 0.1667, 0.3693], ["Si", 0.5, 0.5, 0.3693], ["Si", 0.6667, 0.8333, 0.3693], ["Si", 0.5, 1.0, 0.3693], ["Si", 0.6667, 0.3333, 0.3693], ["Si", 0.8333, 0.6667, 0.3693], ["Si", 0.8333, 0.1667, 0.3693], ["C", 0.1667, 0.6667, 0.3559], ["C", 0.3333, 0.0, 0.3559], ["C", 0.1667, 0.1667, 0.3559], ["C", 0.3333, 0.5, 0.3559], ["C", 0.5, 0.8333, 0.3559], ["C", 0.5, 0.3333, 0.3559], ["C", 0.6667, 0.6667, 0.3559], ["C", 0.8333, 0.0, 0.3559], ["C", 0.6667, 0.1667, 0.3559], ["C", 0.8333, 0.5, 0.3559], ["C", 0.0, 0.8333, 0.3559], ["C", 0.0, 0.3333, 0.3559], ["H", 0.1667, 0.6667, 0.3331], ["H", 0.3333, 0.0, 0.3331], ["H", 0.1667, 0.1667, 0.3331], ["H", 0.3333, 0.5, 0.3331], ["H", 0.5, 0.8333, 0.3331], ["H", 0.5, 0.3333, 0.3331], ["H", 0.6667, 0.6667, 0.3331], ["H", 0.8333, 0.0, 0.3331], ["H", 0.6667, 0.1667, 0.3331], ["H", 0.8333, 0.5, 0.3331], ["H", 0.0, 0.8333, 0.3331], ["H", 0.0, 0.3333, 0.3331], ["Si", 0.9998, 0.4999, 0.0009], ["Si", 0.1687, 0.8367, 0.9993], ["Si", 0.9933, 0.9987, 0.9979], ["Si", 0.1695, 0.3368, 0.0], ["Si", 0.3311, 0.6688, 0.0007], ["Si", 0.3341, 0.1726, 0.9991], ["Si", 0.5042, 0.5024, 0.0015], ["Si", 0.6625, 0.8327, 0.9997], ["Si", 0.4984, 0.9986, 0.0006], ["Si", 0.6695, 0.3315, 0.9997], ["Si", 0.8344, 0.667, 0.9989], ["Si", 0.8342, 0.1657, 0.0013], ["C", 0.1648, 0.6683, 0.0137], ["C", 0.3335, 0.0043, 0.0127], ["C", 0.1643, 0.1667, 0.012], ["C", 0.3353, 0.5025, 0.0134], ["C", 0.4965, 0.8328, 0.0141], ["C", 0.5027, 0.3335, 0.0133], ["C", 0.6694, 0.6684, 0.0134], ["C", 0.8316, 0.9993, 0.0137], ["C", 0.6665, 0.1654, 0.0133], ["C", 0.833, 0.4998, 0.0132], ["C", 0.0005, 0.835, 0.0121], ["C", 0.002, 0.3341, 0.0136], ["Si", 0.1662, 0.6673, 0.0538], ["Si", 0.3331, 0.0009, 0.0533], ["Si", 0.1658, 0.1662, 0.053], ["Si", 0.3337, 0.5006, 0.0538], ["Si", 0.4994, 0.8332, 0.0538], ["Si", 0.5007, 0.333, 0.0536], ["Si", 0.6676, 0.6673, 0.0535], ["Si", 0.8332, 0.9996, 0.0535], ["Si", 0.6664, 0.1663, 0.0537], ["Si", 0.8331, 0.5002, 0.0535], ["Si", 0.9999, 0.8337, 0.0529], ["Si", 0.0007, 0.3333, 0.0538], ["C", 0.1667, 0.5, 0.0669], ["C", 0.3333, 0.8333, 0.0669], ["C", 0.1667, 1.0, 0.0669], ["C", 0.3333, 0.3333, 0.0669], ["C", 0.5, 0.6667, 0.0669], ["C", 0.5, 0.1667, 0.0669], ["C", 0.6667, 0.5, 0.0669], ["C", 0.8333, 0.8333, 0.0669], ["C", 0.6667, 1.0, 0.0669], ["C", 0.8333, 0.3333, 0.0669], ["C", 0.0, 0.6667, 0.0669], ["C", 0.0, 0.1667, 0.0669], ["Si", 0.1667, 0.5, 0.1073], ["Si", 0.3333, 0.8333, 0.1073], ["Si", 0.1667, 1.0, 0.1073], ["Si", 0.3333, 0.3333, 0.1073], ["Si", 0.5, 0.6667, 0.1073], ["Si", 0.5, 0.1667, 0.1073], ["Si", 0.6667, 0.5, 0.1073], ["Si", 0.8333, 0.8333, 0.1073], ["Si", 0.6667, 1.0, 0.1073], ["Si", 0.8333, 0.3333, 0.1073], ["Si", 0.0, 0.6667, 0.1073], ["Si", 0.0, 0.1667, 0.1073], ["C", 0.1667, 0.6667, 0.1207], ["C", 0.3333, 0.0, 0.1207], ["C", 0.1667, 0.1667, 0.1207], ["C", 0.3333, 0.5, 0.1207], ["C", 0.5, 0.8333, 0.1207], ["C", 0.5, 0.3333, 0.1207], ["C", 0.6667, 0.6667, 0.1207], ["C", 0.8333, 0.0, 0.1207], ["C", 0.6667, 0.1667, 0.1207], ["C", 0.8333, 0.5, 0.1207], ["C", 0.0, 0.8333, 0.1207], ["C", 0.0, 0.3333, 0.1207], ["Si", 0.1667, 0.6667, 0.1609], ["Si", 0.3333, 0.0, 0.1609], ["Si", 0.1667, 0.1667, 0.1609], ["Si", 0.3333, 0.5, 0.1609], ["Si", 0.5, 0.8333, 0.1609], ["Si", 0.5, 0.3333, 0.1609], ["Si", 0.6667, 0.6667, 0.1609], ["Si", 0.8333, 0.0, 0.1609], ["Si", 0.6667, 0.1667, 0.1609], ["Si", 0.8333, 0.5, 0.1609], ["Si", 0.0, 0.8333, 0.1609], ["Si", 0.0, 0.3333, 0.1609], ["C", 1.0, 0.5, 0.1742], ["C", 0.1667, 0.8333, 0.1742], ["C", 0.0, 0.0, 0.1742], ["C", 0.1667, 0.3333, 0.1742], ["C", 0.3333, 0.6667, 0.1742], ["C", 0.3333, 0.1667, 0.1742], ["C", 0.5, 0.5, 0.1742], ["C", 0.6667, 0.8333, 0.1742], ["C", 0.5, 1.0, 0.1742], ["C", 0.6667, 0.3333, 0.1742], ["C", 0.8333, 0.6667, 0.1742], ["C", 0.8333, 0.1667, 0.1742], ["Si", 1.0, 0.5, 0.2146], ["Si", 0.1667, 0.8333, 0.2146], ["Si", 0.0, 0.0, 0.2146], ["Si", 0.1667, 0.3333, 0.2146], ["Si", 0.3333, 0.6667, 0.2146], ["Si", 0.3333, 0.1667, 0.2146], ["Si", 0.5, 0.5, 0.2146], ["Si", 0.6667, 0.8333, 0.2146], ["Si", 0.5, 1.0, 0.2146], ["Si", 0.6667, 0.3333, 0.2146], ["Si", 0.8333, 0.6667, 0.2146], ["Si", 0.8333, 0.1667, 0.2146], ["C", 0.1667, 0.6667, 0.228], ["C", 0.3333, 0.0, 0.228], ["C", 0.1667, 0.1667, 0.228], ["C", 0.3333, 0.5, 0.228], ["C", 0.5, 0.8333, 0.228], ["C", 0.5, 0.3333, 0.228], ["C", 0.6667, 0.6667, 0.228], ["C", 0.8333, 0.0, 0.228], ["C", 0.6667, 0.1667, 0.228], ["C", 0.8333, 0.5, 0.228], ["C", 0.0, 0.8333, 0.228], ["C", 0.0, 0.3333, 0.228], ["H", 0.1667, 0.6667, 0.2508], ["H", 0.3333, 0.0, 0.2508], ["H", 0.1667, 0.1667, 0.2508], ["H", 0.3333, 0.5, 0.2508], ["H", 0.5, 0.8333, 0.2508], ["H", 0.5, 0.3333, 0.2508], ["H", 0.6667, 0.6667, 0.2508], ["H", 0.8333, 0.0, 0.2508], ["H", 0.6667, 0.1667, 0.2508], ["H", 0.8333, 0.5, 0.2508], ["H", 0.0, 0.8333, 0.2508], ["H", 0.0, 0.3333, 0.2508], ["O", 0.1766, 0.6807, 0.92], ["O", 0.5045, 0.0101, 0.6207], ["O", 0.8392, 0.662, 0.9638], ["O", 0.7744, 0.8447, 0.7604], ["O", 0.0641, 0.9085, 0.6596], ["O", 0.4975, 0.2954, 0.7204], ["O", 0.3098, 0.6704, 0.9657], ["Nb", 0.888, 0.0386, 0.7673], ["Mg", 0.4824, 0.7132, 0.8308], ["O", 0.4853, 0.4977, 0.6193], ["Nb", 0.754, 0.0887, 0.8344], ["O", 0.7103, 0.4003, 0.6685], ["Nb", 0.3623, 0.2902, 0.6952], ["O", 0.9726, 0.9864, 0.9632], ["O", 0.188, 0.4402, 0.7759], ["O", 0.2737, 0.6379, 0.827], ["O", 0.4825, 0.4619, 0.6742], ["O", 0.6651, 0.3388, 0.6181], ["O", 0.3086, 0.1301, 0.619], ["O", 0.8262, 0.6775, 0.6188], ["O", 0.5524, 0.6611, 0.7969], ["Nb", 0.731, 0.1802, 0.7143], ["O", 0.4885, 0.6386, 0.7358], ["Nb", 0.2381, 0.0592, 0.8925], ["O", 0.509, 0.4937, 0.9666], ["O", 0.5885, 0.9233, 0.8352], ["O", 0.7881, 0.3802, 0.7262], ["O", 0.3375, 0.2049, 0.9642], ["Nb", 0.8658, 0.8758, 0.6465], ["O", 0.7016, 0.6145, 0.7216], ["Nb", 0.121, 0.6451, 0.6493], ["O", 0.3512, 0.9843, 0.911], ["O", 0.182, 0.5222, 0.6638], ["O", 0.836, 0.1689, 0.9662], ["O", 0.2604, 0.3178, 0.7246], ["O", 0.0034, 0.5157, 0.6187], ["O", 0.8152, 0.1207, 0.7954], ["Nb", 0.1506, 0.5173, 0.9372], ["O", 0.6812, 0.8474, 0.6212], ["Mg", 0.7648, 0.4611, 0.81], ["Mg", 0.7886, 0.9683, 0.9407], ["O", 0.1616, 0.817, 0.6173], ["O", 0.4709, 0.8033, 0.9169], ["O", 0.082, 0.3149, 0.834], ["O", 0.9912, 0.3643, 0.9178], ["O", 0.7244, 0.1091, 0.9169], ["O", 0.4836, 0.9864, 0.9656], ["O", 0.6667, 0.8843, 0.7038], ["Nb", 0.3329, 0.4883, 0.6485], ["O", 0.9618, 0.4957, 0.8109], ["O", 0.8844, 0.2893, 0.6737], ["Nb", 0.6187, 0.637, 0.7632], ["O", 0.2184, 0.3028, 0.6671], ["O", 0.331, 0.1134, 0.679], ["O", 0.0833, 0.1289, 0.7575], ["Nb", 0.2515, 0.9823, 0.6485], ["O", 0.8866, 0.0273, 0.6656], ["Mg", 0.4864, 0.8435, 0.6433], ["Nb", 0.541, 0.67, 0.9056], ["O", 0.6353, 0.2743, 0.7882], ["O", 0.9704, 0.9934, 0.804], ["O", 0.7295, 0.7949, 0.9131], ["O", 0.9944, 0.6261, 0.6757], ["O", 0.7386, 0.3917, 0.9108], ["O", 0.3135, 0.5084, 0.921], ["O", 0.2469, 0.2199, 0.9106], ["Nb", 0.1227, 0.4799, 0.8124], ["O", 0.5179, 0.6578, 0.8682], ["O", 0.1778, 0.8433, 0.9641], ["O", 0.7289, 0.2331, 0.8539], ["O", 0.1905, 0.36, 0.9644], ["O", 0.4645, 0.3996, 0.7662], ["Nb", 0.7263, 0.2509, 0.6512], ["O", 0.1682, 0.0528, 0.8547], ["O", 0.3343, 0.661, 0.6193], ["O", 0.527, 0.4738, 0.9154], ["Mg", 0.6843, 0.4991, 0.9427], ["O", 0.4518, 0.2062, 0.8758], ["Nb", 0.6274, 0.3456, 0.7543], ["Mg", 0.0113, 0.2293, 0.6498], ["O", 0.172, 0.3523, 0.6185], ["O", 0.6867, 0.4679, 0.8476], ["Mg", 0.8138, 0.5491, 0.6985], ["O", 0.4637, 0.6785, 0.6674], ["Nb", 0.8031, 0.2752, 0.9351], ["Nb", 0.0808, 0.1271, 0.8302], ["O", 0.991, 0.0051, 0.6161], ["O", 0.2376, 0.2322, 0.8037], ["Nb", 0.5983, 0.6993, 0.6994], ["O", 0.8913, 0.0623, 0.8527], ["O", 0.9999, 0.4857, 0.9659], ["O", 0.7346, 0.5397, 0.7733], ["O", 0.835, 0.1928, 0.6203], ["Mg", 0.0028, 0.8356, 0.9452], ["Nb", 0.2572, 0.3161, 0.7661], ["Nb", 0.6451, 0.3284, 0.8735], ["O", 0.075, 0.9172, 0.9078], ["Mg", 0.6617, 0.517, 0.642], ["O", 0.8499, 0.1307, 0.7355], ["Nb", 0.3503, 0.3593, 0.9394], ["Nb", 0.3568, 0.857, 0.9372], ["O", 0.7465, 0.7052, 0.6694], ["O", 0.6144, 0.1048, 0.6782], ["O", 0.5889, 0.1315, 0.7393], ["O", 0.6838, 0.3309, 0.9643], ["O", 0.6495, 0.8324, 0.9662], ["O", 0.2949, 0.8355, 0.6615]]}, "structure_after_r2scan": {"lattice_angstrom": [[9.228, 5.328, 0.0], [-9.228, 5.328, 0.0], [0.0, 0.0, 46.935]], "sites_fractional": [["Si", 0.9995, 0.502, 0.5831], ["Si", 0.1645, 0.8298, 0.5826], ["Si", 0.9986, 0.0027, 0.5823], ["Si", 0.167, 0.3364, 0.5839], ["Si", 0.3325, 0.6662, 0.5846], ["Si", 0.327, 0.159, 0.5847], ["Si", 0.4959, 0.4989, 0.5843], ["Si", 0.6682, 0.8357, 0.5854], ["Si", 0.5023, 0.0047, 0.585], ["Si", 0.6656, 0.3331, 0.5832], ["Si", 0.8326, 0.6688, 0.5842], ["Si", 0.8327, 0.171, 0.5846], ["C", 0.1671, 0.6657, 0.5699], ["C", 0.3331, 0.998, 0.5706], ["C", 0.1668, 0.1688, 0.5706], ["C", 0.3331, 0.5013, 0.5705], ["C", 0.5005, 0.835, 0.5722], ["C", 0.4957, 0.3307, 0.5718], ["C", 0.6641, 0.6667, 0.5713], ["C", 0.8309, 0.0026, 0.5707], ["C", 0.6668, 0.1681, 0.5703], ["C", 0.8322, 0.5016, 0.5706], ["C", 0.9993, 0.8346, 0.5703], ["C", 0.9995, 0.3344, 0.5708], ["Si", 0.167, 0.6663, 0.53], ["Si", 0.3336, 0.9997, 0.5304], ["Si", 0.1671, 0.1673, 0.5303], ["Si", 0.3334, 0.5004, 0.5304], ["Si", 0.5002, 0.8336, 0.531], ["Si", 0.4987, 0.3325, 0.5307], ["Si", 0.6659, 0.6667, 0.5307], ["Si", 0.8323, 0.0005, 0.5304], ["Si", 0.6668, 0.1666, 0.5303], ["Si", 0.8331, 0.5004, 0.5303], ["Si", 0.9997, 0.8332, 0.5302], ["Si", 0.9997, 0.3332, 0.5304], ["C", 0.1667, 0.5, 0.5169], ["C", 0.3333, 0.8333, 0.5169], ["C", 0.1667, 1.0, 0.5169], ["C", 0.3333, 0.3333, 0.5169], ["C", 0.5, 0.6667, 0.5169], ["C", 0.5, 0.1667, 0.5169], ["C", 0.6667, 0.5, 0.5169], ["C", 0.8333, 0.8333, 0.5169], ["C", 0.6667, 1.0, 0.5169], ["C", 0.8333, 0.3333, 0.5169], ["C", 0.0, 0.6667, 0.5169], ["C", 0.0, 0.1667, 0.5169], ["Si", 0.1667, 0.5, 0.4766], ["Si", 0.3333, 0.8333, 0.4766], ["Si", 0.1667, 1.0, 0.4766], ["Si", 0.3333, 0.3333, 0.4766], ["Si", 0.5, 0.6667, 0.4766], ["Si", 0.5, 0.1667, 0.4766], ["Si", 0.6667, 0.5, 0.4766], ["Si", 0.8333, 0.8333, 0.4766], ["Si", 0.6667, 1.0, 0.4766], ["Si", 0.8333, 0.3333, 0.4766], ["Si", 0.0, 0.6667, 0.4766], ["Si", 0.0, 0.1667, 0.4766], ["C", 0.1667, 0.6667, 0.4631], ["C", 0.3333, 0.0, 0.4631], ["C", 0.1667, 0.1667, 0.4631], ["C", 0.3333, 0.5, 0.4631], ["C", 0.5, 0.8333, 0.4631], ["C", 0.5, 0.3333, 0.4631], ["C", 0.6667, 0.6667, 0.4631], ["C", 0.8333, 0.0, 0.4631], ["C", 0.6667, 0.1667, 0.4631], ["C", 0.8333, 0.5, 0.4631], ["C", 0.0, 0.8333, 0.4631], ["C", 0.0, 0.3333, 0.4631], ["Si", 0.1667, 0.6667, 0.4229], ["Si", 0.3333, 0.0, 0.4229], ["Si", 0.1667, 0.1667, 0.4229], ["Si", 0.3333, 0.5, 0.4229], ["Si", 0.5, 0.8333, 0.4229], ["Si", 0.5, 0.3333, 0.4229], ["Si", 0.6667, 0.6667, 0.4229], ["Si", 0.8333, 0.0, 0.4229], ["Si", 0.6667, 0.1667, 0.4229], ["Si", 0.8333, 0.5, 0.4229], ["Si", 0.0, 0.8333, 0.4229], ["Si", 0.0, 0.3333, 0.4229], ["C", 1.0, 0.5, 0.4096], ["C", 0.1667, 0.8333, 0.4096], ["C", 0.0, 0.0, 0.4096], ["C", 0.1667, 0.3333, 0.4096], ["C", 0.3333, 0.6667, 0.4096], ["C", 0.3333, 0.1667, 0.4096], ["C", 0.5, 0.5, 0.4096], ["C", 0.6667, 0.8333, 0.4096], ["C", 0.5, 1.0, 0.4096], ["C", 0.6667, 0.3333, 0.4096], ["C", 0.8333, 0.6667, 0.4096], ["C", 0.8333, 0.1667, 0.4096], ["Si", 1.0, 0.5, 0.3693], ["Si", 0.1667, 0.8333, 0.3693], ["Si", 0.0, 0.0, 0.3693], ["Si", 0.1667, 0.3333, 0.3693], ["Si", 0.3333, 0.6667, 0.3693], ["Si", 0.3333, 0.1667, 0.3693], ["Si", 0.5, 0.5, 0.3693], ["Si", 0.6667, 0.8333, 0.3693], ["Si", 0.5, 1.0, 0.3693], ["Si", 0.6667, 0.3333, 0.3693], ["Si", 0.8333, 0.6667, 0.3693], ["Si", 0.8333, 0.1667, 0.3693], ["C", 0.1667, 0.6667, 0.3559], ["C", 0.3333, 0.0, 0.3559], ["C", 0.1667, 0.1667, 0.3559], ["C", 0.3333, 0.5, 0.3559], ["C", 0.5, 0.8333, 0.3559], ["C", 0.5, 0.3333, 0.3559], ["C", 0.6667, 0.6667, 0.3559], ["C", 0.8333, 0.0, 0.3559], ["C", 0.6667, 0.1667, 0.3559], ["C", 0.8333, 0.5, 0.3559], ["C", 0.0, 0.8333, 0.3559], ["C", 0.0, 0.3333, 0.3559], ["H", 0.1667, 0.6667, 0.3331], ["H", 0.3333, 0.0, 0.3331], ["H", 0.1667, 0.1667, 0.3331], ["H", 0.3333, 0.5, 0.3331], ["H", 0.5, 0.8333, 0.3331], ["H", 0.5, 0.3333, 0.3331], ["H", 0.6667, 0.6667, 0.3331], ["H", 0.8333, 0.0, 0.3331], ["H", 0.6667, 0.1667, 0.3331], ["H", 0.8333, 0.5, 0.3331], ["H", 0.0, 0.8333, 0.3331], ["H", 0.0, 0.3333, 0.3331], ["Si", 0.9996, 0.4991, 0.001], ["Si", 0.1689, 0.8355, 0.9994], ["Si", 0.9932, 0.9978, 0.9981], ["Si", 0.1691, 0.3359, 0.0001], ["Si", 0.331, 0.668, 0.0007], ["Si", 0.3341, 0.172, 0.9992], ["Si", 0.5038, 0.5016, 0.0014], ["Si", 0.6624, 0.832, 0.9997], ["Si", 0.4983, 0.9977, 0.0006], ["Si", 0.6695, 0.3307, 0.9995], ["Si", 0.8335, 0.6652, 0.9987], ["Si", 0.8338, 0.1648, 0.0013], ["C", 0.1649, 0.6674, 0.0137], ["C", 0.3337, 0.0038, 0.0126], ["C", 0.1642, 0.166, 0.012], ["C", 0.3351, 0.5019, 0.0133], ["C", 0.4966, 0.8321, 0.014], ["C", 0.5029, 0.3331, 0.0132], ["C", 0.669, 0.6677, 0.0133], ["C", 0.8316, 0.9987, 0.0137], ["C", 0.6661, 0.1646, 0.0132], ["C", 0.8329, 0.4989, 0.0131], ["C", 0.0002, 0.8337, 0.012], ["C", 0.0017, 0.3332, 0.0136], ["Si", 0.1661, 0.6671, 0.0537], ["Si", 0.3331, 0.0009, 0.0533], ["Si", 0.1657, 0.1661, 0.053], ["Si", 0.3337, 0.5006, 0.0537], ["Si", 0.4993, 0.8329, 0.0538], ["Si", 0.5008, 0.3329, 0.0535], ["Si", 0.6675, 0.667, 0.0534], ["Si", 0.8331, 0.9995, 0.0535], ["Si", 0.6662, 0.166, 0.0536], ["Si", 0.833, 0.5, 0.0534], ["Si", 0.9998, 0.8333, 0.0529], ["Si", 0.0006, 0.333, 0.0538], ["C", 0.1667, 0.5, 0.0669], ["C", 0.3333, 0.8333, 0.0669], ["C", 0.1667, 1.0, 0.0669], ["C", 0.3333, 0.3333, 0.0669], ["C", 0.5, 0.6667, 0.0669], ["C", 0.5, 0.1667, 0.0669], ["C", 0.6667, 0.5, 0.0669], ["C", 0.8333, 0.8333, 0.0669], ["C", 0.6667, 1.0, 0.0669], ["C", 0.8333, 0.3333, 0.0669], ["C", 0.0, 0.6667, 0.0669], ["C", 0.0, 0.1667, 0.0669], ["Si", 0.1667, 0.5, 0.1073], ["Si", 0.3333, 0.8333, 0.1073], ["Si", 0.1667, 1.0, 0.1073], ["Si", 0.3333, 0.3333, 0.1073], ["Si", 0.5, 0.6667, 0.1073], ["Si", 0.5, 0.1667, 0.1073], ["Si", 0.6667, 0.5, 0.1073], ["Si", 0.8333, 0.8333, 0.1073], ["Si", 0.6667, 1.0, 0.1073], ["Si", 0.8333, 0.3333, 0.1073], ["Si", 0.0, 0.6667, 0.1073], ["Si", 0.0, 0.1667, 0.1073], ["C", 0.1667, 0.6667, 0.1207], ["C", 0.3333, 0.0, 0.1207], ["C", 0.1667, 0.1667, 0.1207], ["C", 0.3333, 0.5, 0.1207], ["C", 0.5, 0.8333, 0.1207], ["C", 0.5, 0.3333, 0.1207], ["C", 0.6667, 0.6667, 0.1207], ["C", 0.8333, 0.0, 0.1207], ["C", 0.6667, 0.1667, 0.1207], ["C", 0.8333, 0.5, 0.1207], ["C", 0.0, 0.8333, 0.1207], ["C", 0.0, 0.3333, 0.1207], ["Si", 0.1667, 0.6667, 0.1609], ["Si", 0.3333, 0.0, 0.1609], ["Si", 0.1667, 0.1667, 0.1609], ["Si", 0.3333, 0.5, 0.1609], ["Si", 0.5, 0.8333, 0.1609], ["Si", 0.5, 0.3333, 0.1609], ["Si", 0.6667, 0.6667, 0.1609], ["Si", 0.8333, 0.0, 0.1609], ["Si", 0.6667, 0.1667, 0.1609], ["Si", 0.8333, 0.5, 0.1609], ["Si", 0.0, 0.8333, 0.1609], ["Si", 0.0, 0.3333, 0.1609], ["C", 1.0, 0.5, 0.1742], ["C", 0.1667, 0.8333, 0.1742], ["C", 0.0, 0.0, 0.1742], ["C", 0.1667, 0.3333, 0.1742], ["C", 0.3333, 0.6667, 0.1742], ["C", 0.3333, 0.1667, 0.1742], ["C", 0.5, 0.5, 0.1742], ["C", 0.6667, 0.8333, 0.1742], ["C", 0.5, 1.0, 0.1742], ["C", 0.6667, 0.3333, 0.1742], ["C", 0.8333, 0.6667, 0.1742], ["C", 0.8333, 0.1667, 0.1742], ["Si", 1.0, 0.5, 0.2146], ["Si", 0.1667, 0.8333, 0.2146], ["Si", 0.0, 0.0, 0.2146], ["Si", 0.1667, 0.3333, 0.2146], ["Si", 0.3333, 0.6667, 0.2146], ["Si", 0.3333, 0.1667, 0.2146], ["Si", 0.5, 0.5, 0.2146], ["Si", 0.6667, 0.8333, 0.2146], ["Si", 0.5, 1.0, 0.2146], ["Si", 0.6667, 0.3333, 0.2146], ["Si", 0.8333, 0.6667, 0.2146], ["Si", 0.8333, 0.1667, 0.2146], ["C", 0.1667, 0.6667, 0.228], ["C", 0.3333, 0.0, 0.228], ["C", 0.1667, 0.1667, 0.228], ["C", 0.3333, 0.5, 0.228], ["C", 0.5, 0.8333, 0.228], ["C", 0.5, 0.3333, 0.228], ["C", 0.6667, 0.6667, 0.228], ["C", 0.8333, 0.0, 0.228], ["C", 0.6667, 0.1667, 0.228], ["C", 0.8333, 0.5, 0.228], ["C", 0.0, 0.8333, 0.228], ["C", 0.0, 0.3333, 0.228], ["H", 0.1667, 0.6667, 0.2508], ["H", 0.3333, 0.0, 0.2508], ["H", 0.1667, 0.1667, 0.2508], ["H", 0.3333, 0.5, 0.2508], ["H", 0.5, 0.8333, 0.2508], ["H", 0.5, 0.3333, 0.2508], ["H", 0.6667, 0.6667, 0.2508], ["H", 0.8333, 0.0, 0.2508], ["H", 0.6667, 0.1667, 0.2508], ["H", 0.8333, 0.5, 0.2508], ["H", 0.0, 0.8333, 0.2508], ["H", 0.0, 0.3333, 0.2508], ["O", 0.1747, 0.6773, 0.92], ["O", 0.5162, 0.0201, 0.6201], ["O", 0.8376, 0.6587, 0.9636], ["O", 0.7856, 0.796, 0.7567], ["O", 0.0571, 0.9058, 0.6602], ["O", 0.5132, 0.2839, 0.7253], ["O", 0.3099, 0.6688, 0.9656], ["Nb", 0.903, 0.9879, 0.7639], ["Mg", 0.4837, 0.6953, 0.8274], ["O", 0.4852, 0.4918, 0.6201], ["Nb", 0.732, 0.0704, 0.8243], ["O", 0.6857, 0.3553, 0.6696], ["Nb", 0.3833, 0.2798, 0.6975], ["O", 0.9726, 0.9843, 0.9634], ["O", 0.1443, 0.3952, 0.7705], ["O", 0.2728, 0.5754, 0.8234], ["O", 0.4913, 0.4579, 0.6766], ["O", 0.6661, 0.3323, 0.6181], ["O", 0.3027, 0.1226, 0.6194], ["O", 0.8273, 0.6756, 0.6189], ["O", 0.5768, 0.6485, 0.7958], ["Nb", 0.7401, 0.0771, 0.7044], ["O", 0.4867, 0.6077, 0.7337], ["Nb", 0.2314, 0.0557, 0.8924], ["O", 0.5079, 0.4926, 0.9663], ["O", 0.5634, 0.9084, 0.8227], ["O", 0.8254, 0.3829, 0.7297], ["O", 0.3385, 0.2043, 0.9642], ["Nb", 0.8544, 0.8672, 0.6452], ["O", 0.7043, 0.5937, 0.7174], ["Nb", 0.1213, 0.6344, 0.6486], ["O", 0.3443, 0.9822, 0.9122], ["O", 0.175, 0.5047, 0.6634], ["O", 0.835, 0.167, 0.9662], ["O", 0.2565, 0.286, 0.7228], ["O", 0.0047, 0.512, 0.618], ["O", 0.8293, 0.0784, 0.7886], ["Nb", 0.1499, 0.5148, 0.9374], ["O", 0.682, 0.8449, 0.6209], ["Mg", 0.7659, 0.4301, 0.8082], ["Mg", 0.7899, 0.9639, 0.9407], ["O", 0.1613, 0.8151, 0.6175], ["O", 0.468, 0.8003, 0.9165], ["O", 0.015, 0.2673, 0.8317], ["O", 0.9906, 0.3606, 0.9179], ["O", 0.7228, 0.1024, 0.917], ["O", 0.4841, 0.9848, 0.9654], ["O", 0.659, 0.868, 0.704], ["Nb", 0.333, 0.4758, 0.6492], ["O", 0.9724, 0.4961, 0.8086], ["O", 0.8519, 0.2387, 0.6758], ["Nb", 0.6107, 0.5883, 0.7628], ["O", 0.2324, 0.2928, 0.6667], ["O", 0.3431, 0.1068, 0.6794], ["O", 0.1025, 0.0765, 0.7564], ["Nb", 0.241, 0.9747, 0.6488], ["O", 0.875, 0.0145, 0.6675], ["Mg", 0.4816, 0.8444, 0.6457], ["Nb", 0.5383, 0.6672, 0.9046], ["O", 0.6852, 0.2353, 0.7879], ["O", 0.9729, 0.9474, 0.8028], ["O", 0.7256, 0.7887, 0.9132], ["O", 0.9828, 0.6073, 0.6732], ["O", 0.7281, 0.3728, 0.9092], ["O", 0.3139, 0.5075, 0.9208], ["O", 0.2449, 0.2169, 0.9109], ["Nb", 0.1038, 0.4374, 0.809], ["O", 0.5227, 0.6644, 0.867], ["O", 0.1783, 0.8413, 0.9642], ["O", 0.7066, 0.1949, 0.8516], ["O", 0.1898, 0.3584, 0.9644], ["O", 0.4299, 0.3847, 0.7693], ["Nb", 0.6971, 0.2092, 0.6486], ["O", 0.1459, 0.0482, 0.8559], ["O", 0.3317, 0.6617, 0.62], ["O", 0.524, 0.4695, 0.9149], ["Mg", 0.6838, 0.495, 0.9418], ["O", 0.441, 0.1911, 0.8741], ["Nb", 0.6661, 0.2871, 0.7505], ["Mg", 0.0121, 0.2156, 0.649], ["O", 0.1718, 0.3467, 0.6188], ["O", 0.6833, 0.439, 0.8453], ["Mg", 0.815, 0.5068, 0.6991], ["O", 0.46, 0.6655, 0.6681], ["Nb", 0.8009, 0.2692, 0.9348], ["Nb", 0.0423, 0.0905, 0.829], ["O", 0.988, 0.0068, 0.6168], ["O", 0.1997, 0.2216, 0.8048], ["Nb", 0.5945, 0.6693, 0.6991], ["O", 0.8389, 0.0088, 0.8449], ["O", 0.0017, 0.4867, 0.966], ["O", 0.7063, 0.4802, 0.7713], ["O", 0.834, 0.188, 0.6202], ["Mg", 0.0033, 0.8331, 0.9459], ["Nb", 0.2345, 0.284, 0.7651], ["Nb", 0.6368, 0.3007, 0.8715], ["O", 0.07, 0.9142, 0.9082], ["Mg", 0.6685, 0.5037, 0.6422], ["O", 0.877, 0.0853, 0.7311], ["Nb", 0.3504, 0.358, 0.9397], ["Nb", 0.3559, 0.8548, 0.9375], ["O", 0.7395, 0.6984, 0.6673], ["O", 0.5966, 0.0362, 0.6704], ["O", 0.6261, 0.1035, 0.73], ["O", 0.6841, 0.3297, 0.964], ["O", 0.65, 0.8316, 0.9662], ["O", 0.2859, 0.8277, 0.6619]]}, "definitions": "The barrier for holes is the channel's valence edge less the insulator's, and that for electrons is the insulator's conduction edge less the channel's. By our own rule, the glass's valence edge passes over one filled level for every 20 anions, which in oxides usually puts it 0.2 to 0.7 eV under the highest, and with nitrogen can put it further. Its conduction edge passes over up to as many empty levels that are spread over fewer than ten atoms.", "run_times": ["r²SCAN and HSE06 on the channel's crystal (8 atoms): 8 s on 16 vCPUs (Intel Xeon).", "melt, quench and vibrations of the glass with PET-MAD, 6 runs (104 atoms): 2,151 to 2,569 s each on 4 vCPUs (AMD EPYC).", "r²SCAN relaxation of the glass in the DFT code, 6 runs (104 atoms): 253 to 961 s each on 16 vCPUs (AMD EPYC, Intel Xeon).", "levels of the glass in the DFT code, once with HSE06 and twice with dielectric-dependent PBE0, 6 runs (104 atoms): 271 to 392 s each on 16 vCPUs (AMD EPYC).", "melt and quench of the insulator on the channel with PET-MAD, 10 runs (275 atoms): 616 to 1,737 s each on 16 vCPUs (AMD EPYC, Intel Xeon).", "r²SCAN relaxation of the stack in the DFT code, 10 runs (371 atoms): 213 to 599 s each on 16 vCPUs (AMD EPYC, Intel Xeon)."]}